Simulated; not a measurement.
{"formula": "La4Ni3O10", "space_group": "Cmce", "property": "relaxed structure and ground state", "method": {"name": "rVV10", "program": "VASP 6.6.1", "in_general": "The crystal is relaxed with density functional theory in VASP, a plane-wave PAW code, using rVV10, a nonlocal van der Waals functional, with spin. DFT starts from a learned potential's guess (PET-MAD or PET-OMat) where that lies near the starting structure, and from the starting structure too where the guess goes far. A few collinear magnetic orders are tried wherever a moment survives, and the relaxation keeps the starting symmetry unless such an order lowers it. All this is at 0 K, for perfectly ordered crystals, without zero-point energy, spin–orbit coupling or a Hubbard U. VASP gives the energies, forces and stresses, and our own optimiser moves the atoms and the cell, with the stress corrected for the finite cutoff.", "caveats": ["This functional's exchange is a GGA's, which makes a magnetic insulator's gap far too narrow, or closes it. In our test rev-vdW-DF2 gave NiCl₂ 1.0 eV, where HSE06 gave 4.2.", "The ground state's runs didn't search the filling of the open d or f shell, so a state of lower energy, perhaps with a gap, may have been missed."]}, "notes": ["This functional's exchange is a GGA's, which makes a magnetic insulator's gap far too narrow, or closes it. In our test rev-vdW-DF2 gave NiCl₂ 1.0 eV, where HSE06 gave 4.2."], "structure": {"cell": {"a": 5.457, "b": 28.121, "c": 5.572}, "sites": [["La", "8f", 0, 0.0678, 0.4983], ["La", "8f", 0, 0.1987, 0.4884], ["Ni", "4a", 0, 0, 0], ["Ni", "8f", 0, 0.1386, 0.9972], ["O", "8e", 0.25, 0.0096, 0.25], ["O", "8e", 0.25, 0.1323, 0.25], ["O", "8e", 0.25, 0.3533, 0.25], ["O", "8f", 0, 0.0685, 0.9377], ["O", "8f", 0, 0.2165, 0.0428]], "relaxed_in": "rVV10", "starting_structure": "a measured one from the Crystallography Open Database", "before_relaxation": {"space_group": "Cmce", "cell": {"a": 5.413, "b": 27.96, "c": 5.462}, "sites": [["La", "8f", 0, 0.0674, 0.4985], ["La", "8f", 0, 0.1997, 0.4908], ["Ni", "4a", 0, 0, 0], ["Ni", "8f", 0, 0.138, 0.9963], ["O", "8e", 0.25, 0.0057, 0.25], ["O", "8e", 0.25, 0.1338, 0.25], ["O", "8e", 0.25, 0.3549, 0.25], ["O", "8f", 0, 0.0689, 0.9553], ["O", "8f", 0, 0.2147, 0.0301]]}}, "values": {"volume_Å3_per_atom": 12.57, "density_g_per_cm3": 6.93, "formation_energy_eV_per_atom": -2.573, "band_gap_eV": 0.0, "magnetic_order": "antiferromagnetic", "net_spin_moment_μB_per_formula_unit": 0.0, "largest_atomic_spin_moment_μB": 0.72}, "measured": ["Measured at an unlisted temperature: a = 5.413 Å, b = 27.960 Å and c = 5.462 Å (Ling et al., Journal of Solid State Chemistry 152, 517, 2000; COD 1521522). The relaxed volume is 3.4% larger. In the measured cell, the relaxed fractional coordinates put every atom within 0.11 Å of its measured place."], "notes_on_the_results": {"notes": ["Relaxed La₄Ni₃O₁₀: space group Cmce, 34 atoms in the primitive cell, 12.57 Å³ per atom, 6.93 g/cm³", "Neighbours: La1 has 11 O at 2.45 to 2.96 Å [1 more O at 3.12 Å]. La2 has 9 O (8 at 2.40 to 2.78 and 1 at 3.13 Å). Ni1 has 6 O (2 at 1.96 and 4 at 1.97 Å) [NiO₆ octahedron]. Ni2 has 6 O at 1.95 to 2.20 Å [NiO₆ octahedron, uneven bonds]. O1 and O3 have 2 Ni at 1.95 to 1.97 Å (164 to 167° apart) and 4 La (2 at 2.47 to 2.54 and 2 at 2.93 to 2.96 Å). O2 has 2 Ni at 1.97 Å (170° apart) and 4 La (2 at 2.66 and 2 at 2.67 Å). O4 has 2 Ni at 1.96 and 2.00 Å (160° apart) and 3 La (1 at 2.45 and 2 at 2.75 Å). O5 has 1 Ni at 2.20 Å and 5 La (4 at 2.40 to 2.78 and 1 at 3.13 Å). The shortest La–Ni distance is 3.21 Å, La–La 3.68 Å and Ni–Ni 3.88 Å.", "DFT ends in this structure both from the starting structure and from a learned potential's guess.", "Formation energy: −2.573 eV per atom, from double hcp La (space group P6_3/mmc), ferromagnetic fcc Ni (space group Fm-3m) and O₂ molecules.", "Magnetism: antiferromagnetic, with no net moment. Spins are opposed in all of the Ni2–Ni2 pairs at 3.88 Å and in all at 3.92 Å. The spins form (110) layers 1.2 to 1.5 Å apart, two up and two down. The pairs that O bridges at over 140° are Ni–O–Ni at 3.88 Å (167°) and 3.92 Å (170°), all opposed. The moments within atomic spheres, whose radii are about 0.4 of each atom's shortest bond and so grow with it, are Ni2 ±0.72, O5 ±0.05 μB.", "This is the lowest state found from 23 collinear starts. On the structure to which parallel spins first relaxed, rougher runs with fewer k-points give the states these energies in meV per magnetic atom, by the share of pairs that are opposed: this order (all of Ni2–Ni2 at 3.87 Å, all at 3.93 Å, all at 6.88 Å and none at 6.90 Å), −27; half of Ni2–Ni2 at 3.87 Å, half at 3.93 Å, half at 6.88 Å and half at 6.90 Å (1.0 μB on only 2/3 of the Ni), −16.1; none of Ni2–Ni2 at 3.87 Å, none of Ni1–Ni1 at 3.90 Å, half of Ni1–Ni2 at 3.90 Å, none of Ni2–Ni2 at 3.93 Å, all at 6.88 Å and all at 6.90 Å (0.3 to 0.8 μB on Ni), −12.0; parallel (1.0 μB on only 2/3 of the Ni), 0. With each relaxed and with the full k-points, this state lies 29 meV per magnetic atom below parallel spins. The list leaves out further states, from −11.0 up. The atoms that count as magnetic here are 2/3 of the Ni.", "Band gap (rVV10): none, so it is a metal. The density of states at the Fermi level, averaged over about 0.1 eV, is 0.24 per eV per atom."]}, "run_times": {"this_calculation": ["The learned potential PET-OMat, first guess at the structure, which DFT may not use (34 atoms): 14 s on 4 vCPUs (AMD EPYC).", "VASP, rVV10 single point, 62 runs: from 8.3 min (34 atoms, 20 k-points, spin-polarised, light settings) to 9.8 h (68 atoms, 30 k-points, spin-polarised, light settings) on 32 vCPUs, summing to 119 h.", "The learned potential PET-OMat, finite-difference Hessian to precondition DFT's relaxation, 15 runs: from 9 s to 22 s (both of those: 34 atoms) on 4 vCPUs, summing to 3.7 min.", "VASP, rVV10 relaxation, 14 runs (34 atoms, spin-polarised): from 51 min (60 k-points, 4 steps) to 5.2 h (60 k-points, 5 steps) on 32 vCPUs, summing to 43 h.", "VASP, rVV10 relaxation, unfinished (68 atoms, 30 k-points, spin-polarised): 5.0 h on 32 vCPUs (AMD EPYC).", "VASP, rVV10 single point, unfinished, 2 runs (68 atoms, 30 k-points, spin-polarised, light settings): 10 h each on 32 vCPUs.", "VASP, rVV10 single point with band energies (34 atoms, 100 k-points, bands at 60 k-points, spin-polarised): 1.8 h on 32 vCPUs (AMD EPYC).", "Together these used 6048 vCPU-hours."]}}